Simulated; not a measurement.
{"formula": "PaS4I", "space_group": "P2_1/m", "property": "effective masses", "method": {"name": "r²SCAN+rVV10 without spin–orbit coupling or phonons, as the bare bands' conductivity masses, averaged over each edge's carriers at 300 K", "program": "The DFT code and BoltzTraP2 26.3.1"}, "notes": ["A carrier's mass is the harmonic mean over directions.", "The distance to the next band is the least at one k-point, among the states within 0.1 eV of the edge.", "In reality an actinide's 5f bands are much changed by spin–orbit coupling and by correlation, which are left out, so the figures for any edge that is made of them are only a rough guide.", "Coordinates of k are in the reciprocal axes of the conventional cell.", "The remaining notes are on the crystal's structure and ground state.", "Few compounds of Pa have been made, so a missing competing phase is likelier than usual.", "The gap in r²SCAN+rVV10 is typically 20 to 30% too narrow, by our tests.", "With spin–orbit coupling a gap in r²SCAN+rVV10 is usually too narrow, so it needn't be nearer the real one than the gap without."], "caution": "Some of these results are doubtful; see the notes after them.", "values": {"electron_mass_mₑ": 6.5, "electron_masses_by_direction_mₑ": {"along b": 3.8, "along c": 5.7, "normal to the bc plane": 45}, "electron_density_of_states_mass_mₑ": 9.7, "effective_density_of_conduction_states_at_300_K_per_cm3": 7.6e+20, "conduction_bottom_at": "near k = (0.04, 0.39, 0)", "distance_to_the_next_conduction_band_eV": 0.0, "hole_mass_mₑ": 1.5, "hole_masses_by_direction_mₑ": {"along b": 0.74, "at 4° from [101]": 2.1, "at 2° from [10−1]": 8.8}, "hole_density_of_states_mass_mₑ": 2.7, "effective_density_of_valence_states_at_300_K_per_cm3": 1.1e+20, "valence_top_at": "zone-boundary point k = (0.5, 0, 0)", "distance_to_the_next_valence_band_eV": 0.3}, "structure": {"cell": {"a": 7.41, "b": 7.529, "c": 7.165, "beta": 117.26}, "sites": [["Pa", "2e", 0.0601, 0.25, 0.0485], ["S", "4f", 0.0609, 0.518, 0.3017], ["S", "4f", 0.2359, 0.5156, 0.9299], ["I", "2e", 0.4881, 0.25, 0.3922]], "relaxed_in": "r²SCAN+rVV10", "starting_structure": "a calculated one from the Alexandria database"}, "ground_state": {"method": "r²SCAN+rVV10", "program": "dft", "energy_above_hull_meV_per_atom": 15, "magnetic_order": "none"}, "notes_on_the_results": {"on_the_method": {"known_error": "We have no test on bands as narrow as its electrons', whose masses depend strongly on the functional, and whose real carriers often hop as small polarons."}}, "run_times": {"this_property": ["r²SCAN+rVV10 single point with band energies, 5 runs (12 atoms, 36 k-points): from 10 s (bands at 52 k-points) to 35 s (bands at 320 k-points) on 16 vCPUs, summing to 97 s.", "r²SCAN+rVV10 single point with band energies (12 atoms, 36 k-points, bands at 1 k-point): 12 s on 4 vCPUs (Intel Xeon).", "BoltzTraP2, band interpolation and Boltzmann transport (12 atoms, 7 bands, 564 irreducible k-points): 5 s on 4 vCPUs (Intel Xeon).", "Together these used 27 vCPU-minutes."]}}